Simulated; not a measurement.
{"formula": "C4H4CdCl2N6", "space_group": "C2/c", "property": "effective masses", "method": {"name": "r²SCAN+rVV10 without spin–orbit coupling or phonons, as the bare bands' conductivity masses, averaged over each edge's carriers at 300 K", "program": "The DFT code and BoltzTraP2 26.3.1"}, "notes": ["The layers lie in the bc plane.", "A carrier's mass is the harmonic mean over directions.", "The distance to the next band is the least at one k-point, among the states within 0.1 eV of the edge.", "A density-of-states mass gives the effective density of states at 300 K, and can lie under the conductivity mass where a band isn't parabolic.", "Values are capped at 50 mₑ. A heavier mass is only rough, and the interpolation's noise can make it far too light.", "The remaining notes are on the crystal's structure and ground state.", "The gap in r²SCAN+rVV10 is typically 20 to 30% too narrow, by our tests."], "caution": "Some of these results are doubtful; see the notes after them.", "structure": {"cell": {"a": 21.226, "b": 6.269, "c": 13.73, "beta": 105.35}, "sites": [["Cd", "8f", 0.0007, 0.3386, 0.3932], ["C", "8f", 0.1141, 0.0198, 0.7204], ["C", "8f", 0.1216, 0.0088, 0.3825], ["C", "8f", 0.1797, 0.4693, 0.8125], ["C", "8f", 0.2447, 0.2619, 0.1172], ["N", "8f", 0.0744, 0.1303, 0.2328], ["N", "8f", 0.0794, 0.1485, 0.3343], ["N", "8f", 0.1452, 0.0977, 0.8132], ["N", "8f", 0.1906, 0.2576, 0.8337], ["N", "8f", 0.2181, 0.073, 0.1081], ["N", "8f", 0.2341, 0.4261, 0.3466], ["H", "8f", 0.1214, 0.0769, 0.6502], ["H", "8f", 0.1372, 0.0207, 0.963], ["H", "8f", 0.1323, 0.47, 0.2728], ["H", "8f", 0.221, 0.4122, 0.092], ["Cl", "4a", 0, 0, 0], ["Cl", "4e", 0, 0.6125, 0.25], ["Cl", "8f", 0.0932, 0.4967, 0.5409]], "relaxed_in": "r²SCAN+rVV10", "starting_structure": "a measured one from the Crystallography Open Database"}, "values": {"electron_mass_mₑ": 6.5, "electron_masses_by_direction_mₑ": {"along b": 4.4, "at 11° from [101]": 5.9, "at 14° from [10−1]": 16}, "electron_mass_within_layers_mₑ": 6.3, "electron_density_of_states_mass_mₑ": 4.9, "effective_density_of_conduction_states_at_300_K_per_cm3": 2.7e+20, "conduction_bottom_at": "Γ", "distance_to_the_next_conduction_band_eV": 0.0, "hole_mass_mₑ": 3.9, "hole_masses_by_direction_mₑ": {"along b": 2.2, "along c": 3.4, "normal to the bc plane": "over 50"}, "hole_mass_within_layers_mₑ": 2.6, "hole_density_of_states_mass_mₑ": 4.3, "effective_density_of_valence_states_at_300_K_per_cm3": 2.3e+20, "valence_top_at": "Γ", "distance_to_the_next_valence_band_eV": 0.0}, "ground_state": {"method": "r²SCAN+rVV10", "program": "dft", "energy_above_hull_meV_per_atom": 323, "magnetic_order": "none"}, "notes_on_the_results": {"notes": ["Holes, whose edge lies at Γ: 2.17 mₑ along b, 3.36 along c and 880 normal to the bc plane, with a harmonic mean of 3.95. Within the layers the mass runs from 2.17 mₑ along b to 3.36 along c, with a harmonic mean of 2.64. Their density-of-states mass, with all bands and valleys, is 4.35 mₑ. At the edge's own wavevector, the next band lies 0.12 eV lower. Among the states within 0.1 eV of the edge, that vertical distance falls to zero."], "on_the_method": {"known_error": "We have no test on bands as narrow as its electrons' and holes', whose masses depend strongly on the functional, and whose real carriers often hop as small polarons."}}, "run_times": {"this_property": ["r²SCAN+rVV10 single point with band energies, 5 runs (68 atoms, 12 k-points): from 18 s (bands at 20 k-points) to 4.1 min (bands at 320 k-points) on 16 vCPUs (AMD EPYC), summing to 11 min.", "BoltzTraP2, band interpolation and Boltzmann transport (68 atoms, 14 bands, 373 irreducible k-points): 5 s on 4 vCPUs (AMD EPYC).", "Together these used 2.9 vCPU-hours."]}}